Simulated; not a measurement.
{"formula": "Hf2Ru5GaB2", "space_group": "P4/mbm", "property": "orbital make-up of the electronic states", "method": {"name": "r²SCAN, with Löwdin's projections of the states", "program": "our DFT code", "known_error": "In our tests on 61 crystals, our DFT code and VASP agreed within 0.05 eV on a centre and 1 point on a share nine times in ten, but another choice of orbitals often changes a share by 10 to 60% of itself, and typically moves a centre by 0.1 eV, or by 0.3 for an early metal's d and 0.7 for a metal's p."}, "notes": ["Our DFT code projects the states on free atoms' orbitals, made orthogonal by Löwdin's method, and our own script averages over energy, so counts and shares are approximate.", "A shell's centre is the mean energy of the middle 80% of its filled states, over all its element's atoms, and its marks are the means around their 10% and 90% points. Its count includes its share of the bonds, so a formally empty shell has one too.", "Energies are from the Fermi level, and states are counted down to −12 eV, or −17 for Hf 5d, Ga 4s, Ga 4p and B 2p. A shell may have gaps between its marks, so its centre is a mean and needn't be a level. Weight in a distant band can pull a mark far out, and the centre too.", "Densities of states are of both spins, and are converged to about 5%, except beside narrow peaks and in dips. Those at the Fermi level are averaged over about 0.1 eV, so beside a steep edge they take in its tail.", "The rest of the states lies in shells that aren't named, such as most elements' outer s, or in no orbital, as between the atoms. Most metals' empty p shells aren't projected on, so their neighbours' counts and shares take in part of that weight.", "These states are calculated without spin–orbit coupling, which would split Hf 5d."], "values": {"filled_shells": {"Hf 5d": {"electrons_per_atom": 2.8, "centre_eV": -2.75, "lower_mark_eV": -6.0, "upper_mark_eV": -0.6}, "Ru 4d": {"electrons_per_atom": 7.3, "centre_eV": -2.54, "lower_mark_eV": -5.3, "upper_mark_eV": -0.6}, "Ga 4s": {"electrons_per_atom": 1.0, "centre_eV": -7.17, "lower_mark_eV": -8.8, "upper_mark_eV": -4.2}, "Ga 4p": {"electrons_per_atom": 2.2, "centre_eV": -3.25, "lower_mark_eV": -6.4, "upper_mark_eV": -0.9}, "B 2p": {"electrons_per_atom": 2.4, "centre_eV": -4.09, "lower_mark_eV": -5.9, "upper_mark_eV": -1.3}}, "states_at_the_fermi_level_per_eV_per_atom": 0.58, "mean_states_per_eV_per_atom_in_ranges_from_the_fermi_level": {"−1.5 to 0 eV": 0.98, "−0.3 to 0 eV": 0.73, "0 to 0.3 eV": 0.39, "0 to 1.5 eV": 0.27}, "shares_at_the_fermi_level_percent": {"Ru 4d": 71, "Hf 5d": 15, "Ga 4p": 3, "B 2p": 3, "the rest": 8}, "states_at_the_fermi_level_per_eV_per_atom_of_its_element": {"Hf 5d": 0.43, "Ru 4d": 0.83, "Ga 4s": 0.005, "Ga 4p": 0.18, "B 2p": 0.084}}, "structure": {"cell": {"a": 9.287, "c": 3.057}, "sites": [["Hf", "4g", 0.1754, 0.6754, 0], ["Ru", "2c", 0, 0.5, 0.5], ["Ru", "8j", 0.0707, 0.215, 0.5], ["Ga", "2a", 0, 0, 0], ["B", "4g", 0.3753, 0.8753, 0]], "relaxed_in": "r²SCAN", "starting_structure": "a calculated one from the Alexandria database"}, "ground_state": {"method": "r²SCAN", "program": "our DFT code", "energy_above_hull_meV_per_atom": 0, "magnetic_order": "none"}, "notes_on_the_results": {"notes": ["Within 1.5 eV of the Fermi level the density of states, per eV and atom and averaged over about 0.1 eV, is highest (1.23) at −1.45 eV. Within 1.5 eV of the Fermi level it is lowest (0.12) at +1.15 eV."]}, "run_times": {"this_property": ["Our DFT code, r²SCAN single point with density of states (20 atoms, 192 k-points, 1,029-point k-mesh for the density of states): 48 s on 16 vCPUs (AMD EPYC)."]}}